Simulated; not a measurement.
{"formula": "MnSc6O12", "space_group": "R-3", "property": "effective masses", "method": {"name": "r²SCAN+U without spin–orbit coupling or phonons, as the bare bands' conductivity masses, averaged over each edge's carriers at 300 K", "program": "The DFT code and BoltzTraP2 26.3.1"}, "notes": ["A carrier's mass is the harmonic mean over directions.", "The distance to the next band is the least at one k-point, among the states within 0.1 eV of the edge.", "The masses are averaged over magnetic domains.", "A density-of-states mass is that of one band with both spins which would hold as many carriers.", "The moments are held in their order, which a real crystal may have lost at 300 K. Another order, even of nearly the same energy, can halve or double a heavy mass.", "These masses can depend strongly on the U, and with the same U two codes differed by a quarter in one of our tests. Real carriers in such a crystal may hop as small polarons, which are left out.", "The remaining notes are on the crystal's structure and ground state.", "In our tests on oxides, the gap in r²SCAN with a U missed measured ones by 0.5 eV on average, and was about as often too wide as too narrow.", "r²SCAN+U can choose the wrong magnetic order, or give one to a crystal that really has none."], "caution": "Some of these results are doubtful; see the notes after them.", "values": {"electron_mass_mₑ": 1.2, "electron_masses_by_direction_mₑ": {"in the ab plane": 0.98, "along c": 2.0}, "electron_density_of_states_mass_mₑ": 0.89, "effective_density_of_conduction_states_at_300_K_per_cm3": 2.1e+19, "distance_to_the_next_conduction_band_of_its_spin_eV": 0.19, "distance_to_the_conduction_bottom_of_the_other_spin_eV": 2.78, "hole_mass_mₑ": 4.0, "hole_masses_by_direction_mₑ": {"in the ab plane": 4.5, "along c": 3.3}, "hole_density_of_states_mass_mₑ": 6.9, "effective_density_of_valence_states_at_300_K_per_cm3": 4.5e+20, "distance_to_the_next_valence_band_of_its_spin_eV": 0.0, "distance_to_the_valence_top_of_the_other_spin_eV": 0.03}, "structure": {"cell": {"a": 9.135, "c": 8.636}, "sites": [["Mn", "3a", 0, 0, 0], ["Sc", "18f", 0.06, 0.2677, 0.6548], ["O", "18f", 0.0453, 0.225, 0.3982], ["O", "18f", 0.0418, 0.1985, 0.8904]], "relaxed_in": "r²SCAN+U (U = 1.7 eV on Mn)", "starting_structure": "a calculated one from the Alexandria database"}, "ground_state": {"method": "r²SCAN+U", "program": "dft", "energy_above_hull_meV_per_atom": 111, "magnetic_order": "ferrimagnetic"}, "notes_on_the_results": {"notes": ["The gap of these bands, 0.26 eV, is well under HSE06's, 1.28, but HSE06 can overstate the gaps of such compounds, so either may be the nearer.", "The real crystal may be a metal, without these band edges.", "The magnetic cell is twice as large as the crystal's primitive cell. That folds the bands, so the next band can be the same one, brought from another wavevector.", "The remaining notes are on the crystal's structure and ground state.", "A distortion to a lower symmetry strains the crystal by up to 2.1% and shifts atoms by up to 0.08 Å, which is averaged out in the structure that is given."], "on_the_method": {"known_error": "We have no test on magnets or on bands as narrow as its holes', whose masses depend strongly on the functional and the U, and whose real carriers often hop as small polarons."}}, "run_times": {"this_property": ["r²SCAN+U single point with band energies, 8 runs (38 atoms, 108 k-points, spin-polarised): from 44 s (bands at 1 k-point) to 3.4 min (bands at 285 k-points) on 16 vCPUs (AMD EPYC), summing to 16 min.", "BoltzTraP2, band interpolation and Boltzmann transport (38 atoms, 17 bands, 585 irreducible k-points): 15 s on 4 vCPUs (AMD EPYC).", "Together these used 4.4 vCPU-hours."]}}